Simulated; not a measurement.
{"formula": "Pd2Pt3Cu4", "space_group": "C2/m", "property": "orbital make-up of the electronic states", "method": {"name": "r²SCAN, with Löwdin's projections of the states", "program": "our DFT code", "known_error": "In our tests on 61 crystals, our DFT code and VASP agreed within 0.05 eV on a centre and 1 point on a share nine times in ten, but another choice of orbitals often changes a share by 10 to 60% of itself, and typically moves a centre by 0.1 eV, or by 0.3 for an early metal's d and 0.7 for a metal's p."}, "notes": ["Our DFT code projects the states on free atoms' orbitals, made orthogonal by Löwdin's method, and our own script averages over energy, so counts and shares are approximate.", "A shell's centre is the mean energy of the middle 80% of its filled states, over all its element's atoms, and its marks are the means around their 10% and 90% points. Its count includes its share of the bonds, so a formally empty shell has one too.", "Energies are from the Fermi level, and states are counted down to −12 eV. A shell may have gaps between its marks, so its centre is a mean and needn't be a level. Weight in a distant band can pull a mark far out, and the centre too.", "Densities of states are of both spins, and are converged to about 5%, except beside narrow peaks and in dips. Those at the Fermi level are averaged over about 0.1 eV, so beside a steep edge they take in its tail.", "The rest of the states lies in shells that aren't named, such as most elements' outer s, or in no orbital, as between the atoms. Most metals' empty p shells aren't projected on, so their neighbours' counts and shares take in part of that weight.", "These states are calculated without spin–orbit coupling, which would split Pt 5d."], "structure": {"cell": {"a": 8.279, "b": 3.849, "c": 7.993, "beta": 105.52}, "sites": [["Pd", "4i", 0.3317, 0, 0.7835], ["Pt", "2a", 0, 0, 0], ["Pt", "4i", 0.3362, 0, 0.4401], ["Cu", "4i", 0.002, 0, 0.3332], ["Cu", "4i", 0.3342, 0, 0.1101]], "relaxed_in": "r²SCAN", "starting_structure": "a calculated one from the Alexandria database"}, "values": {"filled_shells": {"Pd 4d": {"electrons_per_atom": 9.4, "centre_eV": -2.77, "lower_mark_eV": -5.1, "upper_mark_eV": -0.6}, "Pt 5d": {"electrons_per_atom": 9.1, "centre_eV": -3.04, "lower_mark_eV": -5.3, "upper_mark_eV": -0.5}, "Cu 3d": {"electrons_per_atom": 9.7, "centre_eV": -2.26, "lower_mark_eV": -4.0, "upper_mark_eV": -0.9}}, "states_at_the_fermi_level_per_eV_per_atom": 0.71, "mean_states_per_eV_per_atom_in_ranges_from_the_fermi_level": {"−1.5 to 0 eV": 1.7, "−0.3 to 0 eV": 1.11, "0 to 0.3 eV": 0.49, "0 to 1.5 eV": 0.33}, "shares_at_the_fermi_level_percent": {"Pt 5d": 48, "Cu 3d": 20, "Pd 4d": 19, "the rest": 13}, "states_at_the_fermi_level_per_eV_per_atom_of_its_element": {"Pd 4d": 0.62, "Pt 5d": 1.02, "Cu 3d": 0.31}}, "ground_state": {"method": "r²SCAN", "program": "our DFT code", "energy_above_hull_meV_per_atom": 28, "magnetic_order": "none"}, "notes_on_the_results": {"notes": ["Within 1.5 eV of the Fermi level the density of states, per eV and atom and averaged over about 0.1 eV, is highest (2.26) at −1.25 eV. Within 1.5 eV of the Fermi level it is lowest (0.24) at +0.90 eV."]}, "run_times": {"this_property": ["Our DFT code, r²SCAN single point with density of states (9 atoms, 500 k-points, 3,249-point k-mesh for the density of states): 55 s on 16 vCPUs (AMD EPYC)."]}}